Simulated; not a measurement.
{"formula": "CsMnInTe3", "space_group": "C2/c", "property": "orbital make-up of the electronic states", "method": {"name": "r²SCAN+rVV10, with Löwdin's projections of the states", "program": "our DFT code", "known_error": "In our tests on 61 crystals, our DFT code and VASP agreed within 0.05 eV on a centre and 1 point on a share nine times in ten, but another choice of orbitals often changes a share by 10 to 60% of itself, and typically moves a centre by 0.1 eV, or by 0.3 for an early metal's d and 0.7 for a metal's p."}, "notes": ["Our DFT code projects the states on free atoms' orbitals, made orthogonal by Löwdin's method, and our own script averages over energy, so counts and shares are approximate.", "A shell's centre is the mean energy of the middle 80% of its filled states, over all its element's atoms, and its marks are the means around their 10% and 90% points. Its count includes its share of the bonds, so a formally empty shell has one too.", "Energies are from the valence-band top, and states are counted down to −12 eV, or −17 for Cs 5p, In 5s, In 5p, Te 5s and Te 5p. A shell may have gaps between its marks, so its centre is a mean and needn't be a level. Weight in a distant band can pull a mark far out, and the centre too.", "The shares of the highest filled and the lowest empty state are means over any states that are degenerate with them. Those within 0.3 eV can differ, since a flatter band nearby can outweigh that state.", "The rest of the states lies in shells that aren't named, such as most elements' outer s, or in no orbital, as between the atoms. Most metals' empty p shells aren't projected on, so their neighbours' counts and shares take in part of that weight.", "The empty d shell of Cs isn't projected on, so the other atoms' shares take in part of that weight.", "These states are calculated without spin–orbit coupling, which would split Cs 5p, In 5p and Te 5p.", "The remaining notes are on the crystal's structure and ground state.", "Without a U, the gap in r²SCAN+rVV10 of a compound with moments on an open d shell can be several times too narrow.", "With spin–orbit coupling a gap in r²SCAN+rVV10 is usually too narrow, so it needn't be nearer the real one than the gap without.", "r²SCAN+rVV10 can choose the wrong magnetic order, or give one to a crystal that really has none."], "caution": "The crystal's structure or ground state is in some doubt; see the notes after the results.", "values": {"filled_shells": {"Cs 5p": {"electrons_per_atom": 6.0, "centre_eV": -8.31, "lower_mark_eV": -8.5, "upper_mark_eV": -8.2}, "Mn 3d": {"electrons_per_atom": 5.4, "centre_eV": -2.6, "lower_mark_eV": -3.2, "upper_mark_eV": -0.7}, "In 5s": {"electrons_per_atom": 1.1, "centre_eV": -5.58, "lower_mark_eV": -10.7, "upper_mark_eV": -3.8}, "In 5p": {"electrons_per_atom": 1.8, "centre_eV": null, "lower_mark_eV": null, "upper_mark_eV": -1.1}, "Te 5s": {"electrons_per_atom": 1.8, "centre_eV": -10.26, "lower_mark_eV": -10.8, "upper_mark_eV": -7.7}, "Te 5p": {"electrons_per_atom": 4.8, "centre_eV": -1.56, "lower_mark_eV": -3.8, "upper_mark_eV": -0.3}}, "shares_within_0.3_eV_of_the_valence_band_top_percent": {"Te 5p": 80, "Mn 3d": 14, "In 5p": 1, "Te 5s": 1, "the rest": 3}, "shares_within_0.3_eV_of_the_conduction_band_bottom_percent": {"In 5s": 29, "Te 5p": 29, "Mn 3d": 26, "Te 5s": 3, "In 5p": 3, "the rest": 10}, "shares_of_the_highest_filled_state_percent": {"Te 5p": 82, "Mn 3d": 14, "In 5p": 1, "the rest": 3}, "shares_of_the_lowest_empty_state_percent": {"In 5s": 33, "Te 5p": 31, "Mn 3d": 16, "Te 5s": 7, "In 5p": 2, "the rest": 12}}, "structure": {"cell": {"a": 12.407, "b": 12.407, "c": 24.315, "beta": 97.33}, "sites": [["Cs", "8f", 0.0823, 0.1874, 0.0793], ["Cs", "8f", 0.1678, 0.4374, 0.4209], ["Mn", "4e", 0, 0.0615, 0.25], ["Mn", "4e", 0, 0.5634, 0.25], ["Mn", "8f", 0.249, 0.1876, 0.75], ["In", "8f", 0.0316, 0.1875, 0.8765], ["In", "8f", 0.2182, 0.4375, 0.6229], ["Te", "8f", 0.075, 0.3123, 0.5509], ["Te", "8f", 0.0984, 0.4274, 0.1838], ["Te", "8f", 0.1189, 0.0522, 0.684], ["Te", "8f", 0.1315, 0.1975, 0.3162], ["Te", "8f", 0.1519, 0.323, 0.816], ["Te", "8f", 0.1745, 0.0628, 0.9491]], "relaxed_in": "r²SCAN+rVV10", "starting_structure": "a measured one from the Crystallography Open Database"}, "ground_state": {"method": "r²SCAN+rVV10", "program": "our DFT code", "energy_above_hull_meV_per_atom": 3, "magnetic_order": "antiferromagnetic"}, "notes_on_the_results": {"notes": ["Part of In 5p lies far down, among the s bands, which pull its lower mark down to −10.3 eV, and can pull its centre too, which comes out at −3.97 eV, so neither is given as a value.", "The highest energy at which Cs 5p holds most of the states is −8.14 eV, and the next band begins 2.85 eV above that.", "The remaining notes are on the crystal's structure and ground state.", "The ground state's band edges weren't searched for again with spin–orbit coupling, so its gap with that may be too wide."]}, "run_times": {"this_property": ["Our DFT code, r²SCAN+rVV10 single point with density of states (48 atoms, 3×3×3 k-mesh, 147-point k-mesh for the density of states, spin-polarised): 99 min on 16 vCPUs (Intel Xeon)."]}}